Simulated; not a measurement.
{"material": "amorphous SiO₂/largely crystalline HfO₂ with an oxide layer of 75% Ge and 25% Ce", "family": "dipole layers between amorphous silica and largely crystalline hafnia", "design": {"dopant": "Ge", "codopant": "Ce", "share": 25}, "added_cations_1e14_per_cm2": {"Ce": 1.81, "Ge": 5.44}, "method": "Learned potentials made this structure. NEP89 quenched the two films, and PET-MAD relaxed them, and then, with every mass set to 25 u, melted the middle of the stack at 5000 K, held it at 3200 K for 4.5 ps, cooled it to 1400 K in 9 ps and then to 100 K, and relaxed it. r²SCAN at 500 eV (PAW, Γ point, dipole correction) then relaxed it for up to 12 steps, towards 0.12 eV/Å. Atoms tagged 0 stayed where the potentials put them, and those tagged 2 moved as one body. The undoped stacks' and crystalline oxides' values were calculated beforehand in the DFT code, with the same PAW files. A threshold shift is the vacuum step of a blank, which is the same stack with a layer of HfO₂, less this stack's.", "check_against_measurements": "This method missed its check: for six elements, differences between mean shifts were 0.32 V off, where 0.25 was allowed and predicting no change gives 0.44. That supports a large change's direction, and not its size. The other quantities are unchecked. No measured shift was compared for Ce. No measured shift was compared for Ge.", "limits": "There is no silicon channel, gate metal or fixed charge, and the layer was put at the interface by hand. The potentials have no explicit long-range electrostatics. PET-MAD's energies favour large dipoles more than r²SCAN's do, so it probably exaggerates differences between layers. The slab's free faces can set its gap. The melt's height is fixed by an assumed volume for each oxide, which the added thickness mostly repeats.", "note": "This is one small glass. Its step scatters from glass to glass by 0.6 to 1.2 V, depending on the layer, so only the mean of many is a prediction. A state's shares are as the DFT code divides it among the atoms, and another division would give other shares.", "zero_of_the_shifts": "The blank only adds HfO₂ to HfO₂, which should shift nothing, yet its vacuum step lies 0.26 ± 0.05 V from that of the stack with no layer, for an unknown cause. So the zero of these shifts is unsure by about that much, and those from the blank were mostly more negative than the measured ones.", "threshold_shift_of_all_cells_V": {"mean": -0.281, "standard_error": 0.07, "cells": 121, "mean_from_the_stack_with_no_layer": -0.006}, "r2SCAN": {"vacuum_step_hafnia_less_silica_eV": -0.107, "slab_gap_eV": 0.442, "highest_filled_state_shares": {"O": 0.95, "Si": 0.0, "Hf": 0.05, "Ce": 0.0, "Ge": 0.0}, "lowest_empty_state_shares": {"O": 0.03, "Si": 0.0, "Hf": 0.0, "Ce": 0.97, "Ge": 0.0}, "threshold_shift_V": -1.684, "largest_force_left_eV_per_angstrom": 0.32, "dopants": {"Ce": {"effective_coordination_number": 4.79, "oxygen_bond_angstrom": 2.244, "share_of_its_oxygens_on_Si": 0.64, "share_of_its_oxygens_on_Hf": 0.36}, "Ge": {"effective_coordination_number": 4.05, "oxygen_bond_angstrom": 1.782, "share_of_its_oxygens_on_Si": 0.05, "share_of_its_oxygens_on_Hf": 0.76}}, "Si_O_Si_bridges": 44, "oxygens_on_one_Si": 8, "O_O_bonds": 0}, "structure_from_the_learned_potentials": {"cell_angstrom": [10.5, 10.5, 29.0], "elements": "O O Si O Si O Si O O O O Si O Si O O Si O O O O O O Si O O O O Si O O O Si Si Si O O Si O O Si O Si O O Si Si O O Si O Si Si O Si Si O O O O O O O O O O O Si O O Si Si Hf O O Hf O Hf Hf O O O O O O Hf O Hf O O O O O Hf Hf O Hf Hf O O Hf Hf O O Hf Hf Hf O O Hf O Hf O O O O O O Hf Hf O O O Hf O Hf O O O O O O O O O O O O Hf O O O Hf Hf O Ce Ge O O O Ge O O Ge O O Ce O O O Ge Ge O O Ge O O O", "tags": "111000110001001010101111110011110111101001001100010100001011100110110101222222112212222211212222122111211211212111222212121211211121111121121121111111111111111111111111", "positions_angstrom": [[6.986, 3.024, 10.469], [3.101, 5.415, 9.817], [1.669, 5.941, 10.361], [10.055, 2.446, 8.855], [4.059, 4.326, 5.905], [10.076, 6.903, 7.696], [2.174, 5.313, 13.233], [3.382, 2.208, 14.66], [9.13, 8.247, 5.818], [6.52, 6.773, 7.66], [8.006, 0.011, 5.75], [4.599, 9.37, 10.362], [5.602, 4.932, 5.839], [1.937, 6.441, 5.597], [1.252, 7.315, 9.64], [5.473, 0.71, 6.487], [6.134, 5.96, 11.666], [7.048, 4.171, 7.892], [7.158, 7.21, 11.939], [9.766, 10.467, 7.603], [9.05, 0.38, 10.108], [5.674, 8.286, 9.842], [4.678, 0.501, 9.951], [3.225, 0.37, 9.14], [4.809, 3.43, 9.283], [9.2, 5.829, 11.42], [3.003, 5.303, 5.059], [2.064, 6.485, 7.222], [9.42, 10.097, 11.515], [6.576, 4.614, 12.47], [2.17, 3.119, 9.063], [9.825, 1.522, 17.884], [3.913, 1.186, 6.331], [8.557, 7.259, 11.06], [6.316, 4.022, 9.367], [3.317, 9.222, 9.304], [1.809, 6.202, 11.925], [9.46, 9.825, 6.113], [6.182, 5.488, 10.097], [7.665, 1.368, 7.944], [1.809, 9.397, 5.854], [8.118, 7.539, 9.514], [6.841, 5.403, 6.836], [6.835, 9.361, 7.863], [9.517, 8.502, 11.352], [0.705, 3.206, 9.68], [6.793, 7.977, 8.718], [0.389, 10.054, 5.329], [3.007, 0.001, 5.622], [3.559, 2.507, 13.117], [3.948, 2.685, 5.613], [3.414, 4.126, 8.905], [1.074, 7.456, 8.057], [0.328, 6.162, 5.292], [9.141, 1.09, 8.619], [9.542, 6.713, 6.17], [1.37, 0.171, 16.42], [3.537, 4.511, 7.386], [4.466, 9.236, 11.964], [5.082, 2.443, 12.504], [0.532, 4.79, 9.984], [3.166, 1.264, 7.777], [1.465, 8.93, 7.417], [0.41, 0.061, 12.011], [1.865, 0.729, 9.937], [2.218, 7.992, 5.092], [4.361, 3.632, 16.914], [6.505, 3.038, 12.058], [8.254, 5.712, 6.057], [2.732, 1.358, 12.323], [6.946, 0.243, 6.993], [1.439, 1.128, 11.439], [9.868, 8.916, 23.504], [2.864, 2.419, 21.935], [8.113, 4.823, 23.93], [8.116, 1.009, 22.415], [9.862, 2.421, 21.932], [4.615, 1.009, 22.418], [2.987, 2.378, 16.62], [6.782, 4.178, 19.015], [2.864, 7.667, 21.919], [1.116, 10.061, 23.936], [9.67, 7.751, 14.243], [8.119, 10.065, 23.936], [9.866, 5.139, 22.116], [6.366, 8.918, 23.508], [6.364, 10.394, 22.126], [1.117, 6.254, 22.398], [8.524, 7.199, 16.407], [8.125, 6.515, 20.247], [4.612, 10.064, 23.941], [1.252, 3.846, 20.112], [9.871, 7.667, 21.916], [2.866, 3.672, 23.517], [6.365, 3.675, 23.512], [8.113, 2.379, 23.888], [4.977, 5.093, 18.127], [9.864, 3.673, 23.514], [9.867, 10.393, 22.12], [4.407, 6.501, 16.608], [6.257, 2.442, 19.796], [8.122, 5.531, 18.242], [4.617, 2.377, 23.892], [7.999, 9.043, 19.758], [6.4, 7.931, 19.84], [1.116, 1.008, 22.414], [9.937, 2.348, 19.749], [10.346, 9.258, 18.404], [1.115, 7.618, 23.874], [9.676, 7.951, 19.773], [1.116, 4.817, 23.932], [0.908, 5.096, 18.577], [0.635, 2.567, 11.2], [6.417, 6.728, 18.301], [6.366, 5.14, 22.11], [8.118, 7.625, 23.87], [6.361, 2.42, 21.932], [2.867, 5.137, 22.118], [2.996, 7.45, 19.678], [8.116, 6.258, 22.396], [10.149, 2.378, 13.851], [4.617, 4.821, 23.932], [8.116, 1.636, 20.292], [2.865, 8.916, 23.506], [9.926, 6.55, 18.37], [8.694, 1.207, 14.242], [1.111, 2.374, 23.889], [4.561, 1.158, 20.351], [6.074, 1.138, 18.303], [8.551, 4.905, 14.313], [6.368, 7.67, 21.918], [4.704, 9.1, 19.376], [9.497, 4.167, 19.128], [3.121, 1.27, 18.351], [1.105, 1.243, 20.317], [1.269, 6.176, 16.432], [4.619, 7.624, 23.87], [4.426, 3.654, 19.622], [10.014, 6.106, 15.369], [2.865, 10.392, 22.123], [1.634, 3.462, 17.507], [4.708, 6.558, 20.285], [4.616, 6.256, 22.397], [2.756, 2.562, 19.908], [2.898, 3.954, 12.734], [4.927, 8.103, 13.719], [2.686, 9.506, 16.706], [2.861, 8.413, 15.314], [6.777, 8.75, 14.616], [8.44, 10.389, 12.753], [8.398, 8.477, 15.217], [2.421, 8.445, 18.037], [0.7, 5.067, 13.898], [10.251, 0.001, 17.246], [7.785, 2.427, 12.801], [9.324, 4.609, 16.644], [9.551, 4.04, 12.566], [2.913, 5.746, 18.618], [1.126, 6.769, 20.226], [6.747, 4.929, 16.619], [7.876, 4.002, 15.734], [2.863, 6.696, 15.949], [4.235, 10.302, 16.802], [3.096, 6.132, 14.263], [4.628, 0.226, 18.604], [4.788, 6.498, 12.33], [9.114, 10.135, 15.762], [7.643, 2.319, 15.513]]}, "structure_after_r2SCAN": {"cell_angstrom": [10.5, 10.5, 29.0], "elements": "O O Si O Si O Si O O O O Si O Si O O Si O O O O O O Si O O O O Si O O O Si Si Si O O Si O O Si O Si O O Si Si O O Si O Si Si O Si Si O O O O O O O O O O O Si O O Si Si Hf O O Hf O Hf Hf O O O O O O Hf O Hf O O O O O Hf Hf O Hf Hf O O Hf Hf O O Hf Hf Hf O O Hf O Hf O O O O O O Hf Hf O O O Hf O Hf O O O O O O O O O O O O Hf O O O Hf Hf O Ce Ge O O O Ge O O Ge O O Ce O O O Ge Ge O O Ge O O O", "tags": "111000110001001010101111110011110111101001001100010100001011100110110101222222112212222211212222122111211211212111222212121211211121111121121121111111111111111111111111", "positions_angstrom": [[6.992, 3.095, 10.493], [3.076, 5.441, 9.818], [1.645, 5.973, 10.36], [10.055, 2.446, 8.855], [4.059, 4.326, 5.905], [10.076, 6.903, 7.696], [2.257, 5.536, 13.285], [3.41, 2.328, 14.678], [9.13, 8.247, 5.818], [6.52, 6.773, 7.66], [8.006, 0.011, 5.75], [4.629, 9.396, 10.391], [5.602, 4.932, 5.839], [1.937, 6.441, 5.597], [1.234, 7.348, 9.639], [5.473, 0.71, 6.487], [6.083, 6.04, 11.632], [7.048, 4.171, 7.892], [7.12, 7.276, 11.944], [9.766, 10.467, 7.603], [9.06, 0.431, 10.13], [5.656, 8.285, 9.824], [4.716, 0.52, 9.945], [3.25, 0.397, 9.168], [4.798, 3.463, 9.302], [9.232, 5.953, 11.43], [3.003, 5.303, 5.059], [2.064, 6.485, 7.222], [9.43, 10.217, 11.577], [6.535, 4.733, 12.477], [2.151, 3.155, 9.048], [9.992, 1.896, 17.881], [3.913, 1.186, 6.331], [8.534, 7.36, 11.092], [6.308, 4.056, 9.374], [3.307, 9.252, 9.377], [1.769, 6.26, 11.915], [9.46, 9.825, 6.113], [6.17, 5.538, 10.074], [7.665, 1.368, 7.944], [1.809, 9.397, 5.854], [8.126, 7.595, 9.53], [6.841, 5.403, 6.836], [6.835, 9.361, 7.863], [9.448, 8.619, 11.433], [0.687, 3.242, 9.667], [6.793, 7.977, 8.718], [0.389, 10.054, 5.329], [3.007, 0.001, 5.622], [3.603, 2.672, 13.151], [3.948, 2.685, 5.613], [3.403, 4.152, 8.911], [1.074, 7.456, 8.057], [0.328, 6.162, 5.292], [9.141, 1.09, 8.619], [9.542, 6.713, 6.17], [1.518, 0.578, 16.372], [3.537, 4.511, 7.386], [4.579, 9.286, 12.001], [5.13, 2.535, 12.554], [0.505, 4.827, 9.971], [3.166, 1.264, 7.777], [1.465, 8.93, 7.417], [0.449, 0.138, 12.031], [1.911, 0.801, 9.976], [2.218, 7.992, 5.092], [4.499, 3.969, 16.761], [6.539, 3.159, 12.09], [8.254, 5.712, 6.057], [2.743, 1.566, 12.327], [6.946, 0.243, 6.993], [1.464, 1.221, 11.464], [10.073, 9.487, 23.477], [3.07, 2.99, 21.908], [8.318, 5.394, 23.903], [8.322, 1.58, 22.388], [10.068, 2.992, 21.905], [4.82, 1.58, 22.391], [3.076, 2.738, 16.61], [7.003, 4.566, 18.81], [3.07, 8.238, 21.891], [1.321, 10.632, 23.909], [9.78, 8.043, 14.275], [8.324, 10.636, 23.909], [10.072, 5.71, 22.089], [6.572, 9.489, 23.481], [6.57, 10.965, 22.099], [1.323, 6.826, 22.371], [8.642, 7.451, 16.422], [8.275, 7.01, 20.199], [4.818, 10.635, 23.914], [1.5, 4.416, 20.117], [10.076, 8.238, 21.889], [3.072, 4.243, 23.489], [6.571, 4.246, 23.484], [8.319, 2.95, 23.86], [5.171, 5.463, 17.89], [10.07, 4.244, 23.487], [10.073, 10.964, 22.093], [4.616, 6.881, 16.258], [6.468, 2.913, 19.746], [8.293, 6.013, 18.182], [4.823, 2.948, 23.865], [8.199, 9.483, 19.542], [6.591, 8.39, 19.779], [1.322, 1.579, 22.387], [10.133, 2.841, 19.725], [10.759, 9.693, 18.465], [1.321, 8.19, 23.847], [9.875, 8.409, 19.748], [1.322, 5.388, 23.905], [1.112, 5.577, 18.572], [0.622, 2.636, 11.199], [6.532, 7.149, 18.258], [6.571, 5.711, 22.083], [8.324, 8.196, 23.842], [6.567, 2.991, 21.904], [3.073, 5.708, 22.091], [3.231, 7.938, 19.567], [8.322, 6.829, 22.369], [10.213, 2.534, 13.898], [4.823, 5.392, 23.905], [8.322, 2.142, 20.259], [3.071, 9.487, 23.479], [10.111, 7.014, 18.355], [8.724, 1.429, 14.314], [1.317, 2.945, 23.862], [4.765, 1.68, 20.318], [6.262, 1.575, 18.276], [8.641, 5.159, 14.245], [6.573, 8.241, 21.89], [4.799, 9.575, 19.279], [9.724, 4.654, 19.084], [3.26, 1.718, 18.376], [1.313, 1.8, 20.287], [1.357, 6.574, 16.383], [4.825, 8.195, 23.842], [4.655, 4.146, 19.489], [10.147, 6.37, 15.316], [3.071, 10.963, 22.095], [1.798, 3.909, 17.517], [4.871, 7.13, 20.29], [4.822, 6.827, 22.37], [2.967, 3.104, 19.896], [3.023, 4.172, 12.843], [5.022, 8.109, 13.775], [2.907, 9.972, 16.494], [3.062, 8.884, 15.09], [6.866, 8.932, 14.655], [8.488, 10.599, 12.817], [8.499, 8.744, 15.261], [2.751, 8.581, 17.568], [0.789, 5.213, 13.954], [10.443, 0.375, 17.272], [7.854, 2.625, 12.833], [9.395, 4.94, 16.611], [9.651, 4.191, 12.606], [3.179, 6.24, 18.482], [1.372, 7.312, 20.147], [6.825, 5.376, 16.454], [7.948, 4.335, 15.709], [2.939, 7.248, 16.028], [4.378, 10.854, 16.732], [3.037, 6.528, 14.271], [4.781, 0.729, 18.572], [4.73, 6.578, 12.275], [9.219, 10.4, 15.837], [7.728, 2.646, 15.535]]}, "run_times": ["melt and quench of 2 cells with the learned potential PET-MAD, 64 runs (168 atoms): 2,099 to 6,248 s each on 4 vCPUs (AMD EPYC, Intel Xeon).", "r²SCAN relaxation, 127 runs (168 atoms): 336 to 10,335 s each on 16 vCPUs (AMD EPYC, Intel Xeon).", "HSE06 single point, 4 runs (168 atoms): 605 to 1,280 s each on 16 vCPUs (AMD EPYC, Intel Xeon)."]}